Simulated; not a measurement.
{"formula": "Cs2OsCl2F4", "space_group": "Fmmm", "property": "orbital make-up of the electronic states", "method": {"name": "r²SCAN+rVV10, with Löwdin's projections of the states", "program": "our DFT code", "known_error": "In our tests on 61 crystals, our DFT code and VASP agreed within 0.05 eV on a centre and 1 point on a share nine times in ten, but another choice of orbitals often changes a share by 10 to 60% of itself, and typically moves a centre by 0.1 eV, or by 0.3 for an early metal's d and 0.7 for a metal's p."}, "notes": ["Our DFT code projects the states on free atoms' orbitals, made orthogonal by Löwdin's method, and our own script averages over energy, so counts and shares are approximate.", "A shell's centre is the mean energy of the middle 80% of its filled states, over all its element's atoms, and its marks are the means around their 10% and 90% points. Its count includes its share of the bonds, so a formally empty shell has one too.", "What a shell has below the lowest energy that is counted, as in the 2s bands of N, O and F, is left out, so its count can be short.", "Energies are from the valence-band top, and states are counted down to −12 eV, or −17 for Cs 5p. A shell may have gaps between its marks, so its centre is a mean and needn't be a level. Weight in a distant band can pull a mark far out, and the centre too.", "The shares of the highest filled and the lowest empty state are means over any states that are degenerate with them. Those within 0.3 eV can differ, since a flatter band nearby can outweigh that state.", "The rest of the states lies in shells that aren't named, such as most elements' outer s, or in no orbital, as between the atoms. Most metals' empty p shells aren't projected on, so their neighbours' counts and shares take in part of that weight.", "The empty d shell of Cs isn't projected on, so the other atoms' shares take in part of that weight.", "These states are calculated without spin–orbit coupling, which would split Cs 5p and Os 5d.", "The remaining notes are on the crystal's structure and ground state.", "Without a U, the gap in r²SCAN+rVV10 of a compound with moments on an open d shell can be several times too narrow.", "The magnetic orders were compared without spin–orbit coupling, which is strong on Os, and can change which is lowest.", "r²SCAN+rVV10 can choose the wrong magnetic order, or give one to a crystal that really has none."], "caution": "The crystal's structure or ground state is in some doubt; see the notes after the results.", "structure": {"cell": {"a": 8.265, "b": 9.498, "c": 10.163}, "sites": [["Cs", "8f", 0.25, 0.25, 0.25], ["Os", "4a", 0, 0, 0], ["Cl", "8g", 0.2833, 0, 0], ["F", "8h", 0, 0.2015, 0], ["F", "8i", 0, 0, 0.1949]], "relaxed_in": "r²SCAN+rVV10", "starting_structure": "a calculated one from the Alexandria database"}, "values": {"filled_shells": {"Cs 5p": {"electrons_per_atom": 6.0, "centre_eV": -7.94, "lower_mark_eV": -8.3, "upper_mark_eV": -6.7}, "Os 5d": {"electrons_per_atom": 5.6, "centre_eV": -3.84, "lower_mark_eV": -7.6, "upper_mark_eV": -0.3}, "Cl 3p": {"electrons_per_atom": 5.5, "centre_eV": -3.48, "lower_mark_eV": -5.8, "upper_mark_eV": -2.5}, "F 2p": {"electrons_per_atom": 5.6, "centre_eV": -5.47, "lower_mark_eV": -7.5, "upper_mark_eV": -3.7}}, "shares_within_0.3_eV_of_the_valence_band_top_percent": {"Os 5d": 69, "Cl 3p": 17, "F 2p": 13, "the rest": 2}, "shares_within_0.3_eV_of_the_conduction_band_bottom_percent": {"Os 5d": 74, "F 2p": 13, "Cl 3p": 11, "the rest": 2}, "shares_of_the_highest_filled_state_percent": {"Os 5d": 68, "Cl 3p": 18, "F 2p": 13, "the rest": 1}, "shares_of_the_lowest_empty_state_percent": {"Os 5d": 74, "F 2p": 13, "Cl 3p": 11, "the rest": 3}}, "ground_state": {"method": "r²SCAN+rVV10", "program": "our DFT code", "energy_above_hull_meV_per_atom": 9, "magnetic_order": "antiferromagnetic"}, "notes_on_the_results": {"notes": ["The highest energy at which Cs 5p holds most of the states is −7.47 eV, and the next band begins 0.35 eV above that.", "The remaining notes are on the crystal's structure and ground state.", "The crystal's relaxation began in space group I4/mmm with 9 atoms in the primitive cell, and didn't keep that symmetry.", "By the formula's charges, its Os has four 5d electrons, and in an octahedron spin–orbit coupling usually leaves such an ion with no moment (J = 0). So the real crystal may well have no moments on Os, and no order of them. In our tests K₂OsBr₆ and Ba₂YIrO₆ kept their moments even with the coupling, though both are really non-magnetic (Warzanowski et al., doi:10.1103/PhysRevB.108.125120, 2023; and Hammerath et al., arXiv:1707.06027, 2017)."]}, "run_times": {"this_property": ["Our DFT code, r²SCAN+rVV10 single point with density of states (18 atoms, 75 k-points, 486-point k-mesh for the density of states, spin-polarised): 23 s on 16 vCPUs (AMD EPYC)."]}}